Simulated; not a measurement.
{"formula": "Cs4ErY3Se8", "space_group": "R-3m", "property": "refractive index and optical absorption", "method": {"name": "r²SCAN+rVV10 by independent particles, moved to HSE06's gap, without excitons, local fields, phonons or spin–orbit coupling", "program": "our DFT code", "known_error": "We have no test with 4f electrons held in the core, and in our tests on 54 other crystals with direct gaps over 1.2 eV, it missed the refractive index measured below the gap by 3% on average."}, "notes": ["The 4f electrons of Er are held in the core, so every transition from or to them is missing, and the real crystal can absorb light below these onsets.", "The onsets share the error of HSE06's gap. In our tests on six semiconductors with 4f electrons in the core, HSE06's gap was narrower than the measured one, mostly an edge of absorption, by 0.35 eV on average and by up to 0.6.", "The remaining notes are on the crystal's structure and ground state.", "Er is calculated as trivalent, with its 4f electrons held in the core, so their moment and levels are left out. Its PAW file is pslibrary's, regenerated with an added f projector that was set by agreement with VASP.", "The gap in r²SCAN+rVV10 is usually too narrow, but the 4f levels that are left out, above all Pr's and Tb's, can really lie inside a wide gap, and make the real one narrower still."], "values": {"refractive_index_at_long_wavelengths": 2.27, "electronic_permittivity": 5.18, "refractive_index_at_589_nm": 2.42, "refractive_index_at_589_nm_by_polarisation": {"across c": 2.44, "along c": 2.36}, "birefringence_at_long_wavelengths": 0.061, "birefringence_at_589_nm": 0.087, "abbe_number": null, "onset_of_direct_absorption_at_1_per_μm_eV": 3.34, "onset_above_band_gap_eV": 0.72, "onset_of_direct_absorption_at_10_per_μm_eV": 3.44, "direct_absorption_at_589_nm_per_μm": 0, "efficiency_of_an_ideal_solar_cell_0.5_μm_thick_by_direct_absorption_percent": 1.6}, "structure": {"cell": {"a": 8.405, "c": 24.932}, "sites": [["Cs", "3a", 0, 0, 0], ["Cs", "9e", 0.5, 0, 0], ["Er", "3b", 0, 0, 0.5], ["Y", "9d", 0.5, 0, 0.5], ["Se", "6c", 0, 0, 0.2291], ["Se", "18h", 0.1653, 0.8347, 0.5621]], "relaxed_in": "r²SCAN+rVV10", "starting_structure": "a calculated one from the Alexandria database"}, "ground_state": {"method": "r²SCAN+rVV10", "program": "our DFT code", "energy_above_hull_meV_per_atom": 0, "magnetic_order_without_4f_moments": "none"}, "notes_on_the_results": {"notes": ["Every transition is moved up by 0.49 eV, which makes the least direct gap 2.61 eV, as in HSE06. That is also its band gap. The calculated cell is nearly 4 copies of a smaller one, whose bands it folds together, so the least direct gap here may be an indirect gap of that smaller cell.", "The transition across r²SCAN+rVV10's least direct gap, at Γ in this cell's folded zone, is forbidden or nearly so: its Kane energy 2|p|²/m is under 0.01 eV. The first transition at that point whose mean Kane energy is 1 eV or more lies 0.76 eV higher.", "Direct absorption that is under 1 per μm, but can still matter in a thick piece, begins at the least direct gap of 2.61 eV.", "The polarisations' onsets lie close together: their spread, from where one reaches 1 per μm to where all do, is 0.02 eV.", "Up to 10 eV, the mean ε₂, smoothed by 0.1 eV, has peaks of 6.9 at 4.1 eV and 8.6 at 7.0 eV.", "The mean index rises by 0.1265 from 656 to 486 nm, for an Abbe number of 11.2, which doesn't count, since the crystal absorbs at or near those wavelengths.", "Sunlight (AM1.5G) offers 4.9 mA/cm² above the band gap of 2.61 eV, of which a film 500 nm thick on a mirror, with no reflection at its front, absorbs 0.8. With only the radiative loss of a perfect absorber with that gap, a film's efficiency would be 1.6%."]}, "run_times": {"this_property": ["Our DFT code, HSE06 single point with band energies (16 atoms, 25 k-points, bands at 2 k-points): 2.5 min on 16 vCPUs (Intel Xeon).", "Our DFT code, r²SCAN+rVV10 single point with independent-particle optics (16 atoms, 50 k-points, 212 bands, k·p interpolation between the k-points): 2.7 min on 4 vCPUs (Intel Xeon).", "Our DFT code, r²SCAN+rVV10 single point with independent-particle optics (16 atoms, 50 k-points, 1 k-point for the optics, 51 empty bands): 76 s on 4 vCPUs (Intel Xeon).", "Together these used 55 vCPU-minutes."]}}